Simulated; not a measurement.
{"formula": "Fe2O2(TeO3)", "space_group": "P2_1/c", "property": "electric field gradients and quadrupole couplings", "method": {"name": "r²SCAN+U (U = 2.5 eV on Fe)", "program": "dft", "known_error": "In our tests on 74 crystals, none a known magnet or with a U, 83 quadrupole couplings lay typically 10% from the measured ones, but small ones can be far off, and in four salts with nearly degenerate d orbitals Fe's Mössbauer splittings were mostly 1.6 to 3 times too large."}, "notes": ["The gradients are for atoms at rest. Vzz is the tensor's principal value of largest size. A coupling is the size of eQVzz/h, for the isotope's tabulated quadrupole moment Q (Stone, IAEA, INDC(NDS)-0833, 2021). A site's number counts its element's sites in the structure's order.", "Spin–orbit coupling is left out, which can move the gradients at and beside Te. In our tests it moved some heavy elements' by next to nothing, and Bi's in Bi₂Se₃ by over half.", "The gradients are those of the magnetic state, whose order, uneven filling of the orbitals or slight distortion can give a site a gradient or an asymmetry that the structure's symmetry forbids. Where it makes a site's atoms differ, the largest is given. An NQR line leaves out the hyperfine field of that order, which would split it.", "The remaining notes are on the crystal's structure and ground state.", "In our tests on oxides, the gap in r²SCAN with a U missed measured ones by 0.5 eV on average, and was about as often too wide as too narrow.", "r²SCAN+U can choose the wrong magnetic order, or give one to a crystal that really has none."], "caution": "Some of these results are doubtful; see the notes after them.", "structure": {"cell": {"a": 7.699, "b": 4.955, "c": 10.878, "beta": 103.07}, "sites": [["Fe", "4e", 0.0322, 0.0634, 0.3675], ["Fe", "4e", 0.1838, 0.04, 0.0928], ["Te", "4e", 0.3582, 0.5513, 0.3359], ["O", "4e", 0.0519, 0.7505, 0.4847], ["O", "4e", 0.0945, 0.625, 0.7308], ["O", "4e", 0.2321, 0.1056, 0.6851], ["O", "4e", 0.2594, 0.2078, 0.9362], ["O", "4e", 0.4233, 0.6293, 0.6576]], "relaxed_in": "r²SCAN+U (U = 2.5 eV on Fe)", "starting_structure": "a calculated one from the Materials Project"}, "values": {"sites": {"Fe1": {"Vzz_1e21_V_per_m2": 6.62, "asymmetry": 0.39}, "Fe2": {"Vzz_1e21_V_per_m2": 2.05, "asymmetry": 0.36}, "Te": {"Vzz_1e21_V_per_m2": -45.5, "asymmetry": 0.26}, "O1": {"Vzz_1e21_V_per_m2": 2.95, "asymmetry": 0.32, "Vzz_axis": "at 15° to its shortest bond (to Fe)", "isotope": "17O", "quadrupole_coupling_size_MHz": 1.83, "highest_NQR_line_MHz": 0.537}, "O2": {"Vzz_1e21_V_per_m2": -2.88, "asymmetry": 0.93, "Vzz_axis": "at 76° to its shortest bond (to Fe)", "isotope": "17O", "quadrupole_coupling_size_MHz": 1.78, "highest_NQR_line_MHz": 0.477}, "O3": {"Vzz_1e21_V_per_m2": 11.9, "asymmetry": 0.48, "Vzz_axis": "towards a neighbouring Te", "isotope": "17O", "quadrupole_coupling_size_MHz": 7.39, "highest_NQR_line_MHz": 2.13}, "O4": {"Vzz_1e21_V_per_m2": 8.94, "asymmetry": 0.51, "Vzz_axis": "towards a neighbouring Te", "isotope": "17O", "quadrupole_coupling_size_MHz": 5.54, "highest_NQR_line_MHz": 1.59}, "O5": {"Vzz_1e21_V_per_m2": 9.29, "asymmetry": 0.44, "Vzz_axis": "towards a neighbouring Te", "isotope": "17O", "quadrupole_coupling_size_MHz": 5.75, "highest_NQR_line_MHz": 1.67}}}, "ground_state": {"method": "r²SCAN+U", "program": "dft", "energy_above_hull_meV_per_atom": 1, "magnetic_order": "antiferromagnetic"}, "notes_on_the_results": {"notes": ["By Löwdin's projections, O3's p orbital along the axis of Vzz holds 1.50 electrons, and the two across it 1.82 each on average; O4's p orbital along the axis of Vzz holds 1.53 electrons, and the two across it 1.80 each on average; O5's p orbital along the axis of Vzz holds 1.51 electrons, and the two across it 1.79 each on average. These counts move charge from anions to cations, so they compare only between sites with like neighbours, and to about 0.03 electron. In our tests such counts followed large changes of a gradient, but not always those of about 10%.", "Where the asymmetry is near 1, Vzz's sign and axis say little."]}, "run_times": {"this_property": ["r²SCAN+U single point with electric field gradients (32 atoms, 96 k-points, spin-polarised): 58 s on 16 vCPUs (AMD EPYC).", "r²SCAN+U single point (32 atoms, 96 k-points, spin-polarised): 90 s on 16 vCPUs (AMD EPYC).", "Together these used 39 vCPU-minutes."]}}